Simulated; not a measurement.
{"material": "amorphous Co₈₄B₁₆", "nominal_atomic_percent": {"B": 16.0, "Co": 84.0}, "how_its_cells_were_made": "The learned potential PET-OMat-S 1.0 cooled 4 melts of about 100 atoms (starting temperature 2400 to 2600 K) at 67 to 71 K/ps, with its pressure corrected to DFT's, to 45% of their starting temperature, and then to 300 K in a few ps. VASP, in r²SCAN at one k-point, with collinear spin from a ferromagnetic start, then relaxed each glass's atoms and volume at 0 K. So fast a quench leaves more disorder than a real glass has, and the composition may really crystallise or unmix.", "cell": "Number 4 of 4. One cell's values scatter about the glass's.", "atoms_in_the_cell": {"B": 16, "Co": 84}, "structure": {"method": "A learned potential's quench, relaxed in r²SCAN by VASP.", "cubic_cell_side_angstrom": 10.004, "positions_angstrom": {"B": [[5.65, 3.13, 3.14], [2.18, 5.17, 7.73], [5.81, 8.29, 0.69], [1.3, 1.07, 2.55], [0.25, 9.83, 0.4], [3.69, 8.04, 0.39], [1.32, 3.18, 0.49], [0.88, 6.92, 9.94], [9.83, 9.94, 2.18], [5.86, 3.12, 9.78], [4.45, 0.22, 2.35], [5.06, 4.65, 6.97], [6.86, 7.0, 0.0], [6.6, 10.0, 0.53], [1.55, 8.08, 5.29], [7.96, 6.33, 4.1]], "Co": [[6.28, 9.37, 2.66], [1.69, 2.08, 6.88], [9.58, 1.86, 3.55], [0.79, 9.42, 3.9], [9.88, 8.55, 6.31], [4.27, 5.8, 2.77], [8.35, 3.6, 5.85], [6.94, 4.91, 0.25], [5.89, 7.69, 6.7], [1.93, 8.76, 9.7], [8.52, 6.14, 2.13], [9.56, 8.42, 8.99], [7.82, 2.63, 9.84], [5.07, 9.94, 7.28], [8.5, 8.4, 3.17], [6.85, 5.54, 5.97], [4.46, 2.5, 7.57], [6.15, 6.06, 8.31], [8.15, 7.09, 7.59], [6.53, 4.93, 3.62], [0.27, 8.06, 1.52], [1.94, 1.73, 4.41], [3.01, 3.97, 6.17], [4.39, 8.15, 2.26], [0.23, 6.9, 3.95], [1.8, 6.12, 5.82], [1.93, 1.18, 0.2], [0.42, 6.45, 7.82], [7.85, 7.89, 5.37], [4.28, 8.11, 8.49], [2.83, 4.51, 1.04], [1.28, 3.23, 2.51], [7.93, 0.84, 2.09], [7.42, 2.47, 4.11], [0.53, 4.11, 7.12], [5.35, 1.34, 3.86], [4.49, 4.49, 9.03], [4.37, 5.67, 5.08], [4.06, 2.21, 9.91], [2.72, 7.46, 3.82], [0.87, 4.89, 9.44], [3.85, 6.19, 7.25], [3.31, 1.8, 2.19], [8.88, 6.34, 9.86], [4.45, 9.89, 0.32], [3.75, 8.15, 5.83], [2.11, 5.19, 3.62], [5.06, 4.04, 1.48], [9.8, 1.07, 5.79], [6.57, 3.57, 7.79], [6.17, 1.24, 8.87], [4.85, 6.37, 0.45], [6.55, 1.56, 6.23], [5.49, 3.47, 5.35], [7.97, 0.2, 4.55], [2.04, 8.08, 7.46], [0.55, 0.32, 8.09], [9.12, 4.39, 3.54], [3.69, 3.46, 3.77], [0.72, 5.56, 1.81], [5.77, 7.3, 4.25], [2.45, 6.94, 1.52], [2.37, 9.43, 1.92], [1.95, 9.94, 6.02], [7.45, 3.37, 2.04], [9.29, 4.06, 0.9], [9.26, 5.78, 5.8], [9.84, 1.71, 1.16], [5.79, 1.68, 1.45], [8.59, 4.6, 8.28], [6.62, 8.75, 8.83], [2.43, 3.29, 8.7], [7.88, 9.69, 7.06], [5.8, 9.46, 5.15], [7.98, 8.47, 0.9], [6.43, 6.86, 2.14], [3.42, 9.76, 4.05], [0.11, 2.56, 8.96], [3.02, 0.54, 8.2], [2.71, 6.39, 9.27], [8.49, 1.98, 7.5], [8.44, 0.44, 9.46], [0.84, 3.71, 4.93], [3.93, 1.4, 5.67]]}}, "density": {"method": "The volume that VASP's r²SCAN gave after the learned potential's quench.", "known_error": "Against 31 measured amorphous metals it was 3% high on average, and its root-mean-square error in a change was 9%.", "g_per_cm3": 8.5}}